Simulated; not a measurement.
{"formula": "Ga2Sn2S5", "space_group": "Pna2_1", "property": "relaxed structure and ground state", "method": {"name": "MS2", "program": "VASP 6.6.1", "in_general": "The crystal is relaxed with density functional theory in VASP, a plane-wave PAW code, using MS2, a meta-GGA functional, with spin. DFT starts from a learned potential's guess (PET-MAD or PET-OMat) where that lies near the starting structure, and from the starting structure too where the guess goes far. A few collinear magnetic orders are tried wherever a moment survives, and the relaxation keeps the starting symmetry unless such an order lowers it. All this is at 0 K, for perfectly ordered crystals, without zero-point energy, spin–orbit coupling, a Hubbard U or long-range dispersion forces. VASP gives the energies, forces and stresses, and our own optimiser moves the atoms and the cell, with the stress corrected for the finite cutoff. In our tests, runs on one structure settled in states up to 0.17 eV per atom apart, and volumes were up to 8% too small."}, "values": {"volume_Å3_per_atom": 23.68, "density_g_per_cm3": 4.19, "formation_energy_eV_per_atom": -0.611, "band_gap_eV": 1.73, "least_direct_gap_eV": 1.79, "magnetic_order": "none"}, "structure": {"cell": {"a": 12.473, "b": 6.272, "c": 10.897}, "sites": [["Ga", "4a", 0.1804, 0.1475, 0], ["Ga", "4a", 0.2325, 0.6416, 0.1679], ["Sn", "4a", 0.0182, 0.4445, 0.5243], ["Sn", "4a", 0.0437, 0.051, 0.3017], ["S", "4a", 0.0041, 0.1402, 0.0596], ["S", "4a", 0.0607, 0.6416, 0.2452], ["S", "4a", 0.1703, 0.9711, 0.816], ["S", "4a", 0.2121, 0.4877, 0.6436], ["S", "4a", 0.2265, 0.4927, 0.9788]], "relaxed_in": "MS2", "starting_structure": "a measured one from the Crystallography Open Database", "before_relaxation": {"space_group": "Pna2_1", "cell": {"a": 12.41, "b": 6.22, "c": 10.88}, "sites": [["Ga", "4a", 0.1804, 0.145, 0], ["Ga", "4a", 0.2321, 0.6374, 0.1695], ["Sn", "4a", 0.0212, 0.4455, 0.527], ["Sn", "4a", 0.0452, 0.0508, 0.3004], ["S", "4a", 0.0031, 0.138, 0.0578], ["S", "4a", 0.0595, 0.6377, 0.246], ["S", "4a", 0.1711, 0.964, 0.8156], ["S", "4a", 0.2142, 0.4879, 0.6471], ["S", "4a", 0.2271, 0.4934, 0.9778]]}}, "measured": ["Measured at an unlisted temperature: a = 12.410 Å, b = 6.220 Å and c = 10.880 Å (Acta Crystallographica C 39, 814, 1983; COD 2020143). The relaxed volume is 1.5% larger. In the measured cell, the relaxed fractional coordinates put every atom within 0.05 Å of its measured place."], "notes_on_the_results": {"notes": ["Relaxed Ga₂Sn₂S₅: space group Pna2_1, 36 atoms in the primitive cell, 23.68 Å³ per atom, 4.19 g/cm³", "Neighbours: Ga1 and Ga2 have 4 S at 2.25 to 2.30 Å [GaS₄ tetrahedron, angles 101 to 118°]. Sn1 has 5 S (3 at 2.65 to 2.76 and 2 at 3.12 to 3.33 Å) [1 more S at 3.70 Å]. Sn2 has 4 S (3 at 2.65 to 2.74 and 1 at 3.11 Å) [SnS₄, all to one side, with angles of 75 to 156°; 2 more S at 3.47 to 3.52 Å]. S1 and S2 have 1 Ga at 2.29 to 2.30 Å and 3 Sn (2 at 2.65 to 2.74 and 1 at 3.11 to 3.33 Å). S3 and S4 have 2 Ga at 2.28 to 2.29 Å (108 to 111° apart) and 1 Sn at 2.68 to 2.76 Å. S5 has 2 Ga at 2.25 and 2.26 Å (108° apart) and 1 Sn at 3.12 Å. The shortest Sn–Sn distance is 3.48 Å, Ga–Sn 3.54 Å and Ga–Ga 3.66 Å.", "Formation energy: −0.611 eV per atom, from α-Ga (space group Cmce), white Sn (space group I4_1/amd; MS2 puts this form 43 meV per atom lower than grey Sn) and orthorhombic S₈ (space group Fddd).", "Magnetism: no moments survive from a start with parallel spins.", "Band gap (MS2): 1.73 eV, indirect, from a point near k = (0, 0.23, 0) to a point near k = (0.5, 0.33, 0.05). At their nearest, the two edges' k-points lie 0.27 Å⁻¹ apart. The least direct gap is 1.79 eV, at a point near k = (0, 0.3, 0). Here k is in the reciprocal axes of the conventional cell."]}, "run_times": {"this_calculation": ["The learned potential PET-MAD, first guess at the structure, which DFT may not use (36 atoms): 17 s on 4 vCPUs (AMD EPYC).", "VASP, MS2 single point, 2 runs (36 atoms): 18 min (8 k-points, spin-polarised, light settings) and 21 min (45 k-points) on 16 vCPUs.", "The learned potential PET-OMat, finite-difference Hessian to precondition DFT's relaxation (36 atoms): 14 s on 4 vCPUs (AMD EPYC).", "VASP, MS2 relaxation (36 atoms, 8 k-points, 6 steps): 55 min on 16 vCPUs (Intel Xeon).", "VASP, MS2 single point with band energies (36 atoms, 12 k-points, bands at 101 k-points): 1.9 h on 16 vCPUs (AMD EPYC).", "Together these used 56 vCPU-hours."]}}